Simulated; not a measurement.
{"formula": "Th2B2C3", "space_group": "Pnnm", "property": "Raman spectrum", "method": {"name": "harmonic modes at Γ, from force constants by perturbation theory in r²SCAN", "program": "The DFT code, with our own scripts for the modes and their symmetries", "known_error": "In our tests on 8 metals, half of 23 measured Raman lines were met within 2.1%, but three were 13 to 15% off."}, "notes": ["Only a few kinds of bond are examined in naming a mode's motion, so it may also stretch others.", "The lines' areas aren't calculated.", "The k-points can move a metal's low modes far: in our tests a denser mesh raised one by half in one metal, and made a large imaginary one real in another.", "The vibrations are calculated without spin–orbit coupling, which can shift them with such heavy atoms."], "caution": "Some of these results are doubtful; see the notes after them.", "structure": {"cell": {"a": 3.997, "b": 13.129, "c": 3.66}, "sites": [["Th", "4g", 0.3571, 0.3562, 0], ["B", "4g", 0.3311, 0.0515, 0], ["C", "2a", 0, 0, 0], ["C", "4g", 0.3915, 0.1666, 0]], "relaxed_in": "r²SCAN", "starting_structure": "a calculated one from the Open Quantum Materials Database"}, "values": {"lines_allowed_by_symmetry": 18, "strongest_line_cm-1": null, "strongest_line_percent_of_area": null, "strongest_line_efficiency_1e-9_per_cm_per_sr": null, "total_efficiency_1e-9_per_cm_per_sr": null, "lines": [{"frequency_cm-1": 62, "symmetry": "B2g", "kinetic_energy_and_motion": "Th 95%"}, {"frequency_cm-1": 75, "symmetry": "Ag", "kinetic_energy_and_motion": "Th 99%"}, {"frequency_cm-1": 96, "symmetry": "B3g", "kinetic_energy_and_motion": "Th 99%"}, {"frequency_cm-1": 98, "symmetry": "B1g", "kinetic_energy_and_motion": "Th 99%"}, {"frequency_cm-1": 108, "symmetry": "B1g", "kinetic_energy_and_motion": "Th 99%"}, {"frequency_cm-1": 140, "symmetry": "Ag", "kinetic_energy_and_motion": "Th 100%"}, {"frequency_cm-1": 288, "symmetry": "B2g", "kinetic_energy_and_motion": "C 84%; turns B₂C₃ groups"}, {"frequency_cm-1": 320, "symmetry": "B3g", "kinetic_energy_and_motion": "C 86%; turns B₂C₃ groups"}, {"frequency_cm-1": 383, "symmetry": "Ag", "kinetic_energy_and_motion": "C 91%; turns B₂C₃ groups"}, {"frequency_cm-1": 391, "symmetry": "B1g", "kinetic_energy_and_motion": "C 98%; turns B₂C₃ groups"}, {"frequency_cm-1": 492, "symmetry": "Ag", "kinetic_energy_and_motion": "B 68%, C 32%; bends B₂C₃ groups"}, {"frequency_cm-1": 504, "symmetry": "B1g", "kinetic_energy_and_motion": "B 80%, C 18%; bends B₂C₃ groups"}, {"frequency_cm-1": 562, "symmetry": "B2g", "kinetic_energy_and_motion": "B 88%; turns B₂C₃ groups"}, {"frequency_cm-1": 564, "symmetry": "B3g", "kinetic_energy_and_motion": "B 86%; turns B₂C₃ groups"}, {"frequency_cm-1": 706, "symmetry": "B1g", "kinetic_energy_and_motion": "C 55%, B 45%; stretches B–C symmetrically"}, {"frequency_cm-1": 755, "symmetry": "Ag", "kinetic_energy_and_motion": "B 57%, C 43%; stretches B–C symmetrically"}, {"frequency_cm-1": 1069, "symmetry": "B1g", "kinetic_energy_and_motion": "B 72%, C 28%; stretches B–C"}, {"frequency_cm-1": 1085, "symmetry": "Ag", "kinetic_energy_and_motion": "B 67%, C 33%; stretches B–C"}], "optical_modes_by_where_symmetry_allows_them": {"Raman": "6Ag + 6B1g + 3B2g + 3B3g", "infrared": "3B1u + 7B2u + 7B3u", "neither Raman nor infrared": "4Au"}}, "ground_state": {"method": "r²SCAN", "program": "dft", "energy_above_hull_meV_per_atom": 0, "magnetic_order": "none"}, "notes_on_the_results": {"notes": ["In r²SCAN the crystal has no gap, so any laser would be in resonance.", "A separate calculation of its harmonic spectrum, by frozen waves, found no imaginary mode at its own wavevectors."]}, "run_times": {"this_property": ["r²SCAN DFPT Γ-point phonons with their ground state (14 atoms, 462 k-points): 22 min on 16 vCPUs (Intel Xeon)."]}}